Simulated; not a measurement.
{"formula": "Co2C", "space_group": "Pnnm", "property": "relaxed structure and formation energy", "method": {"name": "r²SCAN", "program": "dft", "known_error": "On magnetic metals in our tests, it missed measured formation enthalpies by 0.08 eV per atom and volumes by 2% on average. Its competing phases and elements may have used any of our builds. Put on one zero, their energies agreed within 0.13 meV per atom in nine of ten, but about one magnetic run in fifty ended in another state."}, "notes": ["A learned potential took the relaxation's first steps, and DFT finished it. No distortion of lower symmetry was looked for, except any that an order of spins or orbitals brings, so the crystal may be unstable against one.", "The hull is built from a list of measured and predicted phases of these elements, in the same method. Most of those were relaxed by a learned potential and then loosely by DFT, which in a few left the potential's cell as it was.", "In our tests the cohesive energies of 22 transition metals missed by 0.4 eV per atom on average, and a compound carries its elements' errors in proportion.", "The states at the Fermi level are averaged over about 0.1 eV.", "Our list of phases has no other structure of this formula, so none was compared.", "r²SCAN puts the magnetic metals Cr, Fe and Co too low in energy beside many of their compounds, so one that has been made can seem unstable, most of all where that element is among its competing phases. In our tests, the formation energies of CoSb, Co₂P, Zr₂Co, HfCo₂, FeGe, FeSi and Cr₃Si lay about 0.1 to 0.2 eV per atom above measured ones, but those of Pt's alloys with Cr or Fe (CrPt₃, FePt, FePt₃ and Fe₃Pt) lay about as far below.", "r²SCAN can give a metal moments that are too large, or that the real one lacks, and can choose the wrong order."], "structure": {"cell": {"a": 4.293, "b": 4.41, "c": 2.855}, "sites": [["Co", "4g", 0.2591, 0.3469, 0], ["C", "2a", 0, 0, 0]], "relaxed_in": "r²SCAN", "before_relaxation": {"source": "a measured one from the Crystallography Open Database", "space_group": "Pnnm", "cell": {"a": 4.371, "b": 4.447, "c": 2.897}, "sites": [["Co", "4g", 0.258, 0.347, 0], ["C", "2a", 0, 0, 0]]}}, "values": {"formation_energy_eV_per_atom": 0.251, "energy_above_hull_meV_per_atom": 251, "cohesive_energy_eV_per_atom": 5.44, "band_gap_eV": 0.0, "states_at_fermi_level_per_eV_per_atom": 0.46, "unenhanced_sommerfeld_coefficient_mJ_per_K2_per_mol_of_atoms": 1.09, "density_g_per_cm3": 7.98, "volume_Å3_per_atom": 9.01, "magnetic_order": "antiferromagnetic", "kind_of_order_is_decided_in_this_method": true, "net_moment_μB_per_formula_unit": 0.0, "dimensions_of_bonding": 3, "is_polar": false, "nearest_neighbours_Å": {"Co–C": 1.89}, "neighbours": {"Co": "3 C at 1.89 Å and 10 Co at 2.47 to 2.72 Å", "C": "6 Co at 1.89 Å [CCo₆ octahedron, angles 82 to 98°]"}, "lowest_mixture_of_other_formulas": [{"formula": "Co", "share_of_atoms": 0.667}, {"formula": "C", "share_of_atoms": 0.333}], "energy_above_that_mixture_meV_per_atom": 251}, "measured": ["Measured at an unlisted temperature: a = 4.371 Å, b = 4.447 Å and c = 2.897 Å (Chemistry and Industry (London), page 1004, 1951; COD 1528415). The relaxed volume is 4.0% smaller. In the measured cell, the relaxed fractional coordinates put every atom within 0.01 Å of its measured place.", "Measured: density 7.76 g/cm³.", "Measured: formation enthalpy 0.0577 eV/atom (298 K).", "Measured: formation enthalpy 4 kcal/mol (orthorhombic, 298 K).", "Measured: formation enthalpy 16.7 kJ/mol (298 K).", "Measured: volume 9.38 Å³/atom (diffraction)."], "notes_on_the_results": {"notes": ["Through its 3 C, Co shares an edge with 1 Co, and corners with 13 Co (Co–C–Co 88 to 180°).", "The formation energy is relative to ferromagnetic fcc Co (lower in r²SCAN than its usual form) and graphite.", "The relaxed crystal is itself among the listed phases, one from the Materials Project, and the Materials Project or the COD lists a sample in its space group."]}, "run_times": {"relaxation_and_ground_state": ["r²SCAN single point, 9 runs (6 atoms): from 5 s (160 k-points, spin-polarised) to 43 s (1,536 k-points, spin-polarised) on 4 vCPUs (AMD EPYC), summing to 2.5 min.", "r²SCAN single point, 11 runs (12 atoms, spin-polarised, light settings): from 6 s (400 k-points) to 14 s (420 k-points) on 16 vCPUs (AMD EPYC), summing to 1.7 min.", "r²SCAN relaxation, 4 runs (spin-polarised): from 8 s (6 atoms, 648 k-points, 6 steps) to 18 s (12 atoms, 324 k-points, 6 steps) on 16 vCPUs (AMD EPYC), summing to 53 s.", "r²SCAN single point, 3 runs (6 atoms, 840 k-points, spin-polarised, light settings): 1.9 to 3.4 min each on 4 vCPUs (AMD EPYC), summing to 8.4 min.", "r²SCAN single point with band energies (6 atoms, 1,536 k-points, bands at 624 k-points, spin-polarised): 20 s on 16 vCPUs (AMD EPYC).", "Together these used 91 vCPU-minutes."]}}